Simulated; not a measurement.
{"formula": "BaSrCa2Au4", "space_group": "R-3m", "property": "orbital make-up of the electronic states", "method": {"name": "r²SCAN, with Löwdin's projections of the states", "program": "our DFT code", "known_error": "In our tests on 61 crystals, our DFT code and VASP agreed within 0.05 eV on a centre and 1 point on a share nine times in ten, but another choice of orbitals often changes a share by 10 to 60% of itself, and typically moves a centre by 0.1 eV, or by 0.3 for an early metal's d and 0.7 for a metal's p."}, "notes": ["Our DFT code projects the states on free atoms' orbitals, made orthogonal by Löwdin's method, and our own script averages over energy, so counts and shares are approximate.", "A shell's centre is the mean energy of the middle 80% of its filled states, over all its element's atoms, and its marks are the means around their 10% and 90% points. Its count includes its share of the bonds, so a formally empty shell has one too.", "Energies are from the Fermi level, and states are counted down to −12 eV, or −17 for Ba 5p. A shell may have gaps between its marks, so its centre is a mean and needn't be a level. Weight in a distant band can pull a mark far out, and the centre too.", "Densities of states are of both spins, and are converged to about 5%, except beside narrow peaks and in dips. Those at the Fermi level are averaged over about 0.1 eV, so beside a steep edge they take in its tail.", "The rest of the states lies in shells that aren't named, such as most elements' outer s, or in no orbital, as between the atoms. Most metals' empty p shells aren't projected on, so their neighbours' counts and shares take in part of that weight.", "The empty d shells of Ba, Sr and Ca are projected on for the shares, and not for the counts.", "The d shells of Ba, Sr and Ca are wide enough to take in part of the neighbours' states, so their weight at the Fermi level can be too high.", "These states are calculated without spin–orbit coupling, which would split Au 5d and Ba 5p."], "values": {"filled_shells": {"Ba 5p": {"electrons_per_atom": 6.0, "centre_eV": -14.06, "lower_mark_eV": -14.1, "upper_mark_eV": -14.0}, "Au 5d": {"electrons_per_atom": 9.9, "centre_eV": -4.67, "lower_mark_eV": -5.3, "upper_mark_eV": -4.0}}, "states_at_the_fermi_level_per_eV_per_atom": 0.56, "mean_states_per_eV_per_atom_in_ranges_from_the_fermi_level": {"−1.5 to 0 eV": 0.33, "−0.3 to 0 eV": 0.61, "0 to 0.3 eV": 0.65, "0 to 1.5 eV": 0.64}, "shares_at_the_fermi_level_percent": {"Ca 3d": 23, "Ba 5d": 20, "Sr 4d": 15, "Au 5d": 3, "the rest": 38}, "states_at_the_fermi_level_per_eV_per_atom_of_its_element": {"Ba 5d": 0.92, "Sr 4d": 0.69, "Ca 3d": 0.53, "Au 5d": 0.034}}, "structure": {"cell": {"a": 5.047, "c": 30.831}, "sites": [["Ba", "3a", 0, 0, 0], ["Sr", "3b", 0, 0, 0.5], ["Ca", "6c", 0, 0, 0.2445], ["Au", "6c", 0, 0, 0.1138], ["Au", "6c", 0, 0, 0.3959]], "relaxed_in": "r²SCAN", "starting_structure": "a calculated one from the Alexandria database"}, "ground_state": {"method": "r²SCAN", "program": "our DFT code", "energy_above_hull_meV_per_atom": 77, "magnetic_order": "none"}, "repeats": [{"of": "the analysis of the shells", "report": ["Our own script projected VASP's r²SCAN states of our DFT code's structure on free atoms' orbitals, made orthogonal by Löwdin's method, so counts and shares are approximate.", "Filled states per atom, of the shells that this analysis covers, with their centre, and in brackets their mean energies around the 10% and the 90% mark: Ba 5p, 6.0 electrons at −14.06 eV (−14.12 to −14.00); Au 5d, 9.9 electrons at −4.69 eV (−5.27 to −4.06).", "Energies are from the Fermi level, and states are counted down to −12 eV, or −17 for Ba 5p. A shell may have gaps between its marks, and a little weight in a distant band can pull either one far out."]}, {"of": "the analysis of the Fermi level", "report": ["Our own script projected VASP's r²SCAN states of our DFT code's structure on free atoms' orbitals, made orthogonal by Löwdin's method, so counts and shares are approximate.", "States at the Fermi level, per eV and per atom of each element: Ba 5d 0.971, Sr 4d 0.730, Ca 3d 0.553 and Au 5d 0.035. So the states there are 20% Ba 5d, 15% Sr 4d, 23% Ca 3d, 3% Au 5d and 38% in other orbitals. The d shells of Ba, Sr and Ca are wide enough to take in part of their neighbours' states, so their shares can be too high.", "All the states, of both spins, per eV and atom: 0.594 at the Fermi level. Below it they average 0.611 over 0.3 eV and 0.332 over 1.5 eV, and above it 0.644 and 0.643.", "Within 1.5 eV of the Fermi level, and averaged over about 0.1 eV, that density is highest (0.90) at +0.40 eV, and stays above half of that from −0.38 to +1.23 eV. It is lowest (0.083) at the lower end of that range."]}], "notes_on_the_results": {"notes": ["Within 1.5 eV of the Fermi level the density of states, per eV and atom and averaged over about 0.1 eV, is highest (0.90) at +0.40 eV. It stays above half of that from −0.38 to +1.23 eV. Within 1.5 eV of the Fermi level it is lowest (0.082) at the lower end of that range."]}, "run_times": {"this_property": ["Our DFT code, r²SCAN single point with density of states, 2 runs (8 atoms, 8×8×8 k-mesh, 15×15×15 k-mesh for the density of states): 30 to 35 s each on 16 vCPUs (AMD EPYC).", "Of these, the runs added for the analysis of the shells (methods run: r²SCAN) used 9.3 vCPU-minutes.", "Of these, the runs added for the analysis of the Fermi level (methods run: r²SCAN) used 8.0 vCPU-minutes.", "A calculation may also rest on runs that weren't added for it."]}}